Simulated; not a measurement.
{"formula": "BaAg2SiTe3S", "space_group": "Cm", "property": "Raman spectrum", "method": {"name": "harmonic modes at Γ, from force constants by displacements in r²SCAN+rVV10, and Born charges and Raman tensors by perturbation theory in r²SCAN, with Placzek's formula for a powder's areas at 532 nm and 300 K, off resonance", "program": "The DFT code, with our own scripts for the modes, their symmetries and their areas", "known_error": "In our tests on 40 insulators, half of 110 measured Raman lines were met within 1.4%, and nine in ten within 7%; the line of largest area was the one that is measured strongest in 8 of 10 crystals (whose spectra we took from memory), and no efficiency was set against a measured one."}, "notes": ["Strongest means of largest area. Widths aren't calculated, and a narrow line may stand taller.", "Only a few kinds of bond are examined in naming a mode's motion, so it may also stretch others.", "Stability away from Γ wasn't calculated.", "The values leave out spin–orbit coupling.", "The remaining notes are on the crystal's structure and ground state.", "r²SCAN+rVV10 puts Cu's and Ag's filled d levels too high, so such a compound's gap is typically 0.6 to 1.1 eV too narrow, and can close."], "caution": "Some of these results are doubtful; see the notes after them.", "values": {"lines_allowed_by_symmetry": 21, "strongest_line_cm-1": 222, "strongest_line_percent_of_area": 46, "strongest_line_efficiency_1e-9_per_cm_per_sr": 3000, "total_efficiency_1e-9_per_cm_per_sr": 6500, "lines": [{"frequency_cm-1": 9, "symmetry": "A″", "area_percent_of_strongest": null, "kinetic_energy_and_motion": "Ag 78%"}, {"frequency_cm-1": 24, "symmetry": "A″", "area_percent_of_strongest": null, "kinetic_energy_and_motion": "Ag 52%, Te 32%, Ba 15%"}, {"frequency_cm-1": 29, "symmetry": "A′", "area_percent_of_strongest": null, "kinetic_energy_and_motion": "Te 35%, Ba 35%, Ag 22%"}, {"frequency_cm-1": 50, "symmetry": "A′", "area_percent_of_strongest": null, "kinetic_energy_and_motion": "Ag 57%, Ba 30%"}, {"frequency_cm-1": 64, "symmetry": "A″", "area_percent_of_strongest": "<1", "kinetic_energy_and_motion": "Ag 52%, Te 43%"}, {"frequency_cm-1": 65, "symmetry": "A′", "area_percent_of_strongest": "<1", "kinetic_energy_and_motion": "Ag 84%"}, {"frequency_cm-1": 79, "symmetry": "A′", "area_percent_of_strongest": 4, "kinetic_energy_and_motion": "Te 37%, Ba 35%"}, {"frequency_cm-1": 97, "symmetry": "A′", "area_percent_of_strongest": 4, "kinetic_energy_and_motion": "Te 76%, Ba 20%"}, {"frequency_cm-1": 98, "symmetry": "A″", "area_percent_of_strongest": 8, "kinetic_energy_and_motion": "Te 45%, Ba 33%, Ag 21%"}, {"frequency_cm-1": 104, "symmetry": "A′", "area_percent_of_strongest": 5, "kinetic_energy_and_motion": "Te 40%, Ba 33%, Ag 15%"}, {"frequency_cm-1": 110, "symmetry": "A″", "area_percent_of_strongest": 6, "kinetic_energy_and_motion": "Te 57%, Ba 27%"}, {"frequency_cm-1": 117, "symmetry": "A″", "area_percent_of_strongest": 7, "kinetic_energy_and_motion": "Te 70%, Ag 26%"}, {"frequency_cm-1": 120, "symmetry": "A′", "area_percent_of_strongest": 2, "kinetic_energy_and_motion": "Te 47%, S 21%, Ag 20%"}, {"frequency_cm-1": 124, "symmetry": "A″", "area_percent_of_strongest": 6, "kinetic_energy_and_motion": "Te 73%, Ag 24%"}, {"frequency_cm-1": 150, "symmetry": "A′", "area_percent_of_strongest": 19, "kinetic_energy_and_motion": "Te 56%, S 25%, Ag 15%"}, {"frequency_cm-1": 153, "symmetry": "A′", "area_percent_of_strongest": 24, "kinetic_energy_and_motion": "Te 50%, S 33%"}, {"frequency_cm-1": 208, "symmetry": "A″", "area_percent_of_strongest": 30, "kinetic_energy_and_motion": "S 89%; stretches Ag–S"}, {"frequency_cm-1": 222, "symmetry": "A′", "area_percent_of_strongest": 100, "kinetic_energy_and_motion": "S 43%, Te 28%, Si 28%; shifts SiS groups"}, {"frequency_cm-1": 345, "symmetry": "A′", "area_percent_of_strongest": "<1", "kinetic_energy_and_motion": "Si 89%; turns SiS groups"}, {"frequency_cm-1": 357, "symmetry": "A″", "area_percent_of_strongest": "<1", "kinetic_energy_and_motion": "Si 88%; stretches Si–Te"}, {"frequency_cm-1": 503, "symmetry": "A′", "area_percent_of_strongest": "<1", "kinetic_energy_and_motion": "Si 57%, S 42%; stretches Si–S"}], "optical_modes_by_where_symmetry_allows_them": {"Raman and infrared": "12A′ + 9A″"}, "mean_electronic_permittivity": 7.54}, "structure": {"cell": {"a": 8.87, "b": 10.448, "c": 6.552, "beta": 129.08}, "sites": [["Ag", "4b", 0, 0.24, 0], ["Ba", "2a", 0.4491, 0, 0.4528], ["Si", "2a", -0.0065, 0, 0.5405], ["Te", "2a", 0.6488, 0, 0.1205], ["Te", "4b", 0.1441, 0.1975, 0.5181], ["S", "2a", 0.0182, 0, 0.8829]], "relaxed_in": "r²SCAN+rVV10", "starting_structure": "a calculated one from the Open Quantum Materials Database"}, "ground_state": {"method": "r²SCAN+rVV10", "program": "dft", "energy_above_hull_meV_per_atom": 59, "magnetic_order": "none"}, "notes_on_the_results": {"notes": ["Its lines under 50 cm⁻¹ aren't counted among the strongest, in the shares or in the efficiencies. They lie close to the laser's own line, and their areas go nearly as the inverse square of an unsure frequency. As calculated, and in percent of the strongest line above 50 cm⁻¹, those areas are 79 at 9, 28 at 24, 21 at 29 and 19 at 50 cm⁻¹.", "In the vibration at 222 cm⁻¹, with the largest move of an atom taken as 0.1 Å, the first-order changes of length include +0.05 to +0.06 Å for Si–Te (2.51 Å long), −0.03 Å for Ag–S (2.66 Å long), −0.06 Å for Ba–S (3.25 Å long) and −0.02 to +0.01 Å for Ba–Te (3.50 to 3.64 Å long, and changing most at 3.54).", "For the three strongest lines above 50 cm⁻¹, the sites with at least 15% of the kinetic energy are: S (43%), Si (28%) and Te2 (17%) in the A′ line at 222 cm⁻¹; S (89%) in the A″ line at 208 cm⁻¹; S (33%), Te2 (32%) and Te1 (18%) in the A′ line at 153 cm⁻¹. An element's sites are numbered in the structure's order.", "With a least direct gap of only 0.82 eV in r²SCAN+rVV10, the Raman strengths are rough, and in our test a gap of 1.2 eV gave ZnO the wrong strongest line. They grow fast as a gap narrows, so any error in the gap shows in them, and a laser of 2.33 eV that is near the real gap, or above it, gives other strengths, by resonance.", "The lowest frequency is too near zero to tell whether the crystal would distort, since for such a vibration a real one under 20 cm⁻¹ can't be told from an imaginary one.", "The polar mode at 9 cm⁻¹ is so soft that a small error in the forces would move it far.", "Polar modes are given at their transverse frequencies, with only the Raman area that is scattered within about 15 cm⁻¹ of those. Their longitudinal and oblique waves scatter at other frequencies, up to 520 cm⁻¹, and are left out of the lines, the total and the shares."]}, "run_times": {"this_property": ["r²SCAN+rVV10 finite-difference Γ-point phonons with their ground state, 2 runs (8 atoms): 2.1 min (105 k-points) and 5.5 min (392 k-points) on 16 vCPUs.", "r²SCAN DFPT permittivity and Born charges with their ground state (8 atoms, 105 k-points, 324-point k-mesh for the density and further k-points of its own for the field's response): 3.3 min on 16 vCPUs (Intel Xeon).", "r²SCAN DFPT Raman tensors and χ⁽²⁾ with their ground state (8 atoms, 4×4×4 k-mesh, 7×7×7 k-mesh for the density and further k-points of its own for the field's response): 22 min on 16 vCPUs (Intel Xeon).", "Together these used 8.7 vCPU-hours."]}}